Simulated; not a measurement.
{"material": "LaPt₂ on O-terminated diamond(001)", "family": "contacts to diamond", "design": {"semiconductor": "diamond", "face": "(001)", "contact": "LaPt2", "termination": "O"}, "name": "LaPt₂ on O-terminated diamond(001)", "semiconductor": "diamond", "semiconductor_face": "(001)", "contact": "LaPt2", "contact_structure": "relaxed from COD 1523578", "contact_space_group": "Fd-3m", "spin": "none, so any magnetic order is left out", "terminating_element": "O", "segregated_element": null, "method": "Periodic cells of alternating semiconductor and contact, each with two interfaces and its own orientation of the contact, which takes the strain. The learned potential PET-MAD chose each cell's endings and arrangement. Our DFT code then relaxed all but the semiconductor's middle in r²SCAN (PAW, 480 eV). A barrier joins r²SCAN's Fermi level to the bulk's HSE06 band edges through the electrostatic potential in that middle, with spin–orbit coupling in the valence edge. It and the interface energy are means of the cell's two interfaces. The interface energy is against the bulk semiconductor and the strained contact, whose strain energy is the learned potential's, at the chemical potentials given, which are in the middle of any range that is left free, and against the pure element for any added atoms. That with no reservoir has each cell at the potentials that favour it least, of those that the two crystals allow. A relaxation has settled once its forces are under 0.12 eV/Å and the next step promises under 0.03 eV, or once they are under 0.35 eV/Å and two steps have gained under 0.03 eV.", "check_against_measurements": {"summary": "This method failed its comparison with measurements on such contacts. Against published hole barriers of 38 contacts on bare or terminated diamond, it was 0.62 eV off (root mean square), and 0.31 eV too high on average. The difference between two contacts or terminations was 0.66 eV off, which ties with the 0.67 eV of predicting none. Compounds and interface energies are unchecked. That comparison came before terminated faces were made to keep their order, and a rerun of most of those cases was no better. The calculated gap is 5.30 eV, against a measured 5.47 (as quoted by Baumann and Nemanich, Journal of Applied Physics 83, 2072, 1998). So these values are this method's, and aren't known to be a real contact's.", "properties": {}}, "notes": ["with one cell, the barrier is that of the arrangement found, and another search could give a different one", "the interface energy includes the added atoms' binding, against their own gas or crystal, so it can be negative", "every interface is clean and at 0 K; the search lets the outer 3 to 4 Å of each crystal mix, which for a reactive metal can take up most or all of the contact, as that may be only 11 Å thick", "the search is short and can miss the lowest arrangement, and the barriers have no image lowering or band bending", "the k-mesh is shifted to leave out the zone's centre, so states at a band's very edge aren't sampled; a negative barrier means that the Fermi level lies in the band, and its size is rough", "VASP supplied the band edges' small steps from the k-mesh to the true extrema, and the spin–orbit shift", "each face has one terminating atom for each of its outer atoms, and the search favoured arrangements that keep that layer on it under the contact"], "electron_barrier_eV": 4.6, "hole_barrier_eV": 0.69, "hse06_band_gap_eV": 5.3, "interface_energy_J_per_m2": -3.04, "interface_energy_with_no_reservoir_J_per_m2": -2.6, "values_are": "means over the cells", "cells_without_a_result": 0, "barrier_standard_error_eV": 0.52, "barrier_standard_error_is": "from the 0.52 eV by which such a contact's cells usually scatter", "chemical_potentials_against_the_elements_eV": {"C": 0.0, "La": -1.74, "Pt": -0.87}, "cells": [{"contact_face": "(100)", "contact_strains_percent": [1.8, 1.8], "area_angstrom2": 31.7, "formula": "C85La7O10Pt12", "electron_barrier_eV": 4.6, "hole_barrier_eV": 0.69, "interface_energy_J_per_m2": -3.04, "rough_electron_barriers_at_the_semiconductors_upper_and_lower_faces_from_the_field_in_its_middle_eV": [4.66, 4.55], "k_mesh": [6, 6, 1], "largest_force_eV_per_angstrom": 0.25, "relaxation_settled": true, "thickest_mixed_layer_angstrom": 0.0, "contact_atoms": 19, "contact_atoms_over_3.6_angstrom_from_the_semiconductors": 15, "structure_from_the_learned_potential": {"lattice_angstrom": [[2.518, 5.035, 0.0], [-5.035, 2.518, 0.0], [-0.888, 0.99, 31.155]], "species": ["Pt", "Pt", "Pt", "Pt", "La", "La", "O", "O", "O", "O", "O", "C", "C", "C", "C", "C", "C", "C", "C", "C", "C", "C", "C", "C", "C", "C", "C", "C", "C", "C", "C", "C", "C", "C", "C", "C", "C", "C", "C", "C", "C", "C", "C", "C", "C", "C", "C", "C", "C", "C", "C", "C", "C", "C", "C", "C", "C", "C", "C", "C", "C", "C", "C", "C", "C", "C", "C", "C", "C", "C", "C", "C", "C", "C", "C", "C", "C", "C", "C", "C", "C", "C", "C", "C", "C", "C", "C", "C", "C", "C", "C", "C", "C", "C", "C", "C", "O", "O", "O", "O", "O", "La", "La", "Pt", "Pt", "Pt", "Pt", "La", "Pt", "Pt", "La", "Pt", "Pt", "La"], "cartesian_positions_angstrom": [[-0.841, 0.938, -12.884], [-3.356, 2.158, -12.627], [-3.485, 6.016, -11.845], [-1.084, 2.776, -11.072], [-3.804, 3.688, -9.951], [0.016, 5.159, -9.446], [2.124, 5.135, -8.516], [-1.951, 4.948, -8.36], [-3.187, 2.288, -8.187], [1.043, 2.513, -7.843], [-1.098, 2.56, -7.839], [-2.652, 5.011, -7.232], [-2.39, 2.462, -7.16], [1.953, 5.04, -7.126], [-0.035, 2.522, -6.992], [0.381, 5.014, -6.962], [-2.581, 6.275, -6.318], [-2.537, 3.748, -6.286], [-2.46, 1.224, -6.215], [-0.068, 1.238, -6.201], [0.024, 3.79, -6.157], [-1.271, 6.294, -5.421], [-3.795, 3.736, -5.378], [-1.267, 3.8, -5.35], [1.269, 3.729, -5.295], [-1.262, 1.281, -5.27], [-3.778, 2.501, -4.474], [-1.27, 5.036, -4.47], [-3.775, 5.003, -4.446], [-1.263, 2.532, -4.43], [1.264, 5.024, -4.418], [0.0, 5.036, -3.561], [-2.518, 2.518, -3.561], [-2.518, 5.036, -3.561], [0.0, 0.0, -3.561], [0.0, 2.518, -3.561], [0.0, 6.294, -2.67], [-2.518, 3.777, -2.67], [-2.518, 6.294, -2.67], [0.0, 1.259, -2.67], [0.0, 3.777, -2.67], [1.259, 3.777, -1.78], [-1.259, 1.259, -1.78], [-1.259, 3.777, -1.78], [-1.259, 6.294, -1.78], [-3.777, 3.777, -1.78], [1.259, 5.036, -0.89], [-1.259, 2.518, -0.89], [-1.259, 5.036, -0.89], [-3.777, 2.518, -0.89], [1.259, 2.518, -0.89], [-2.518, 5.036, 0.0], [0.0, 0.0, 0.0], [0.0, 2.518, 0.0], [0.0, 5.036, 0.0], [-2.518, 2.518, 0.0], [-2.518, 6.294, 0.89], [0.0, 1.259, 0.89], [0.0, 3.777, 0.89], [-2.518, 1.259, 0.89], [-2.518, 3.777, 0.89], [-1.259, 3.777, 1.78], [-1.259, 6.294, 1.78], [-3.777, 3.777, 1.78], [1.259, 3.777, 1.78], [-1.259, 1.259, 1.78], [-1.259, 5.036, 2.67], [-3.777, 2.518, 2.67], [1.259, 2.518, 2.67], [1.259, 5.036, 2.67], [-1.259, 2.518, 2.67], [0.0, 2.518, 3.561], [0.0, 5.036, 3.561], [-2.518, 2.518, 3.561], [-2.518, 5.036, 3.561], [0.0, 0.0, 3.561], [0.007, 1.262, 4.426], [-0.02, 6.289, 4.432], [-2.508, 3.781, 4.444], [-2.535, 6.289, 4.468], [0.012, 3.774, 4.477], [-1.272, 1.255, 5.27], [-3.747, 3.788, 5.323], [-1.314, 6.292, 5.355], [-1.238, 3.773, 5.352], [1.27, 3.772, 5.409], [-1.248, 2.47, 6.165], [-3.81, 2.549, 6.21], [1.25, 5.095, 6.232], [-1.256, 5.019, 6.277], [-3.763, 4.992, 6.296], [-2.521, 2.454, 6.978], [0.006, 5.126, 7.058], [-0.01, 2.148, 7.069], [-0.052, 0.454, 7.113], [-2.472, 4.898, 7.273], [-2.544, 1.327, 7.789], [-2.458, 3.493, 7.844], [0.006, 2.592, 8.363], [-0.19, 0.161, 8.433], [-2.372, 5.462, 8.465], [0.068, 4.656, 9.462], [-3.796, 3.691, 9.924], [-1.436, 2.145, 11.158], [0.931, 3.313, 12.07], [-1.111, 6.356, 12.669], [-2.373, 3.864, 12.886], [-0.497, 1.047, 13.493], [-0.449, 4.471, 14.712], [-2.925, 5.741, 14.675], [-2.926, 2.594, 15.6], [0.206, 2.502, 16.463], [1.458, 5.052, 16.558], [-1.871, 5.275, 17.799]]}, "structure_relaxed_in_r2scan": {"lattice_angstrom": [[2.518, 5.035, 0.0], [-5.035, 2.518, 0.0], [-0.741, 1.08, 31.217]], "species": ["Pt", "Pt", "Pt", "Pt", "La", "La", "O", "O", "O", "O", "O", "C", "C", "C", "C", "C", "C", "C", "C", "C", "C", "C", "C", "C", "C", "C", "C", "C", "C", "C", "C", "C", "C", "C", "C", "C", "C", "C", "C", "C", "C", "C", "C", "C", "C", "C", "C", "C", "C", "C", "C", "C", "C", "C", "C", "C", "C", "C", "C", "C", "C", "C", "C", "C", "C", "C", "C", "C", "C", "C", "C", "C", "C", "C", "C", "C", "C", "C", "C", "C", "C", "C", "C", "C", "C", "C", "C", "C", "C", "C", "C", "C", "C", "C", "C", "C", "O", "O", "O", "O", "O", "La", "La", "Pt", "Pt", "Pt", "Pt", "La", "Pt", "Pt", "La", "Pt", "Pt", "La"], "cartesian_positions_angstrom": [[-1.043, 0.893, -13.027], [-3.544, 2.092, -12.63], [-3.645, 6.062, -11.802], [-1.163, 2.68, -11.171], [-3.78, 3.699, -9.899], [0.014, 5.164, -9.426], [2.125, 5.182, -8.519], [-1.962, 4.952, -8.389], [-3.158, 2.294, -8.209], [1.05, 2.534, -7.844], [-1.094, 2.583, -7.836], [-2.65, 5.028, -7.234], [-2.37, 2.481, -7.161], [1.975, 5.064, -7.124], [-0.03, 2.536, -6.983], [0.402, 5.027, -6.96], [-2.569, 6.299, -6.328], [-2.538, 3.77, -6.304], [-2.456, 1.248, -6.218], [-0.066, 1.252, -6.205], [0.033, 3.801, -6.159], [-1.264, 6.305, -5.418], [-3.789, 3.738, -5.376], [-1.271, 3.809, -5.358], [1.276, 3.739, -5.298], [-1.261, 1.287, -5.269], [-3.779, 2.505, -4.477], [-1.273, 5.05, -4.477], [-3.77, 5.01, -4.446], [-1.263, 2.541, -4.433], [1.268, 5.03, -4.424], [0.0, 5.036, -3.561], [-2.518, 2.518, -3.561], [-2.518, 5.036, -3.561], [0.0, 0.0, -3.561], [0.0, 2.518, -3.561], [0.0, 6.294, -2.67], [-2.518, 3.777, -2.67], [-2.518, 6.294, -2.67], [0.0, 1.259, -2.67], [0.0, 3.777, -2.67], [1.259, 3.777, -1.78], [-1.259, 1.259, -1.78], [-1.259, 3.777, -1.78], [-1.259, 6.294, -1.78], [-3.777, 3.777, -1.78], [1.259, 5.036, -0.89], [-1.259, 2.518, -0.89], [-1.259, 5.036, -0.89], [-3.777, 2.518, -0.89], [1.259, 2.518, -0.89], [-2.518, 5.036, 0.0], [0.0, 0.0, 0.0], [0.0, 2.518, 0.0], [0.0, 5.036, 0.0], [-2.518, 2.518, 0.0], [-2.518, 6.294, 0.89], [0.0, 1.259, 0.89], [0.0, 3.777, 0.89], [-2.518, 1.259, 0.89], [-2.518, 3.777, 0.89], [-1.259, 3.777, 1.78], [-1.259, 6.294, 1.78], [-3.777, 3.777, 1.78], [1.259, 3.777, 1.78], [-1.259, 1.259, 1.78], [-1.259, 5.036, 2.67], [-3.777, 2.518, 2.67], [1.259, 2.518, 2.67], [1.259, 5.036, 2.67], [-1.259, 2.518, 2.67], [0.0, 2.518, 3.561], [0.0, 5.036, 3.561], [-2.518, 2.518, 3.561], [-2.518, 5.036, 3.561], [0.0, 0.0, 3.561], [0.004, 1.261, 4.427], [-0.022, 6.292, 4.437], [-2.498, 3.777, 4.443], [-2.537, 6.288, 4.469], [0.019, 3.779, 4.476], [-1.276, 1.257, 5.268], [-3.744, 3.784, 5.31], [-1.313, 6.289, 5.358], [-1.234, 3.772, 5.351], [1.273, 3.776, 5.417], [-1.246, 2.468, 6.171], [-3.807, 2.547, 6.208], [1.256, 5.099, 6.241], [-1.255, 5.018, 6.283], [-3.759, 4.989, 6.3], [-2.518, 2.451, 6.972], [0.012, 5.131, 7.063], [-0.011, 2.137, 7.063], [-0.036, 0.471, 7.108], [-2.476, 4.878, 7.27], [-2.54, 1.34, 7.797], [-2.452, 3.507, 7.82], [-0.022, 2.602, 8.359], [-0.149, 0.184, 8.442], [-2.385, 5.45, 8.486], [0.116, 4.665, 9.439], [-3.743, 3.757, 9.866], [-1.448, 2.208, 11.236], [0.992, 3.296, 12.014], [-1.136, 6.301, 12.638], [-2.406, 3.847, 13.003], [-0.503, 1.047, 13.534], [-0.492, 4.502, 14.765], [-3.006, 5.779, 14.677], [-3.017, 2.575, 15.598], [0.177, 2.511, 16.473], [1.414, 5.025, 16.603], [-1.897, 5.287, 17.768]]}}], "notes_on_the_results": {"notes": ["the search could add or remove atoms at the chemical potentials given, as if from a reservoir, and the interface energy includes what that gained; had the two crystals been their only source, with pure elements left over, the same cells would give −2.60 J/m², or less if those elements reacted in turn"]}, "run_times": ["structure search with the learned potential PET-MAD (114 atoms): 610 s on 16 vCPUs (Intel Xeon).", "r²SCAN relaxation in our DFT code (114 atoms): 171 s on 16 vCPUs (Intel Xeon).", "r²SCAN single point in our DFT code (114 atoms): 320 s on 16 vCPUs (Intel Xeon)."]}